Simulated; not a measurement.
{"material": "amorphous Fe₈₃B₁₂Co₅", "nominal_atomic_percent": {"B": 12.0, "Co": 5.0, "Fe": 83.0}, "how_its_cells_were_made": "The learned potential PET-OMat-S 1.0 cooled 4 melts of about 100 atoms (starting temperature 2500 to 2700 K) at 67 to 73 K/ps, with its pressure corrected to DFT's, to 45% of their starting temperature, and then to 300 K in a few ps. VASP, in r²SCAN at one k-point, with collinear spin from a ferromagnetic start, then relaxed each glass's atoms and volume at 0 K. So fast a quench leaves more disorder than a real glass has, and the composition may really crystallise or unmix.", "cell": "Number 1 of 4. One cell's values scatter about the glass's.", "atoms_in_the_cell": {"B": 13, "Co": 5, "Fe": 86}, "structure": {"method": "A learned potential's quench, relaxed in r²SCAN by VASP.", "cubic_cell_side_angstrom": 10.502, "positions_angstrom": {"B": [[1.08, 1.82, 8.43], [7.62, 8.66, 10.46], [2.54, 7.61, 2.29], [4.63, 3.74, 8.86], [10.32, 5.77, 3.21], [8.55, 9.47, 2.61], [3.06, 8.06, 3.9], [2.63, 3.48, 1.39], [7.79, 4.32, 0.54], [5.85, 7.13, 2.93], [9.71, 0.87, 4.65], [7.79, 1.07, 8.55], [3.14, 5.22, 5.22]], "Co": [[10.39, 10.45, 2.85], [7.53, 2.53, 7.23], [5.98, 0.1, 5.41], [2.61, 5.58, 1.61], [8.67, 4.73, 3.76]], "Fe": [[0.16, 0.63, 10.39], [6.11, 2.39, 3.93], [7.78, 3.02, 2.23], [0.94, 8.46, 3.66], [9.07, 7.26, 9.73], [9.57, 2.17, 8.63], [0.67, 10.14, 5.48], [4.81, 6.41, 8.9], [5.01, 8.21, 4.7], [4.44, 8.49, 2.24], [0.88, 7.95, 6.4], [0.99, 4.06, 8.15], [10.29, 6.3, 7.91], [9.62, 6.51, 5.33], [0.31, 10.42, 7.95], [1.31, 5.45, 6.23], [4.57, 4.02, 2.05], [0.25, 4.08, 4.62], [5.53, 8.24, 0.11], [9.26, 4.31, 6.7], [7.12, 8.42, 6.11], [6.71, 9.81, 1.6], [6.46, 4.46, 8.13], [9.94, 2.33, 3.02], [7.61, 2.46, 10.06], [3.92, 1.54, 4.99], [6.94, 8.87, 3.7], [7.81, 0.71, 3.54], [1.61, 1.55, 1.63], [4.71, 4.1, 4.67], [0.71, 8.39, 9.39], [4.84, 8.51, 7.09], [8.88, 4.64, 9.19], [9.11, 5.63, 1.36], [9.25, 8.49, 7.33], [3.74, 1.92, 2.64], [6.57, 10.31, 7.59], [3.06, 2.59, 8.28], [1.65, 9.42, 1.08], [6.58, 10.49, 9.96], [1.44, 1.61, 4.27], [8.44, 2.53, 5.02], [7.43, 7.5, 1.67], [0.03, 2.11, 6.33], [3.84, 2.39, 0.1], [1.69, 6.24, 3.89], [4.13, 0.03, 0.9], [9.09, 9.21, 4.77], [4.31, 0.52, 7.25], [9.62, 8.87, 0.96], [0.68, 4.27, 2.04], [3.14, 4.77, 9.99], [4.46, 9.63, 9.16], [2.41, 0.48, 9.54], [2.65, 10.19, 3.14], [7.0, 4.4, 5.55], [1.34, 2.94, 10.2], [3.62, 4.82, 7.32], [6.0, 1.68, 1.37], [8.83, 9.94, 9.26], [6.69, 5.2, 2.38], [2.55, 3.89, 3.55], [4.15, 6.18, 3.57], [2.11, 0.98, 6.8], [5.79, 4.08, 0.02], [9.65, 3.18, 0.59], [9.24, 7.51, 3.11], [2.46, 3.26, 5.9], [2.5, 9.08, 7.77], [2.23, 6.58, 8.32], [6.84, 8.14, 8.58], [4.88, 6.22, 1.08], [0.71, 5.6, 10.14], [5.44, 6.17, 6.29], [5.16, 2.9, 6.7], [7.86, 6.3, 7.36], [8.71, 0.41, 6.57], [7.12, 6.59, 4.49], [0.67, 7.05, 1.52], [5.17, 0.12, 3.27], [3.18, 9.67, 5.39], [3.1, 7.19, 5.89], [8.62, 0.81, 1.19], [7.05, 6.12, 10.14], [2.98, 7.59, 0.02], [5.59, 1.87, 8.93]]}}, "density": {"method": "The volume that VASP's r²SCAN gave after the learned potential's quench.", "known_error": "Against 31 measured amorphous metals it was 3% high on average, and its root-mean-square error in a change was 9%.", "g_per_cm3": 7.51}}